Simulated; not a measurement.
{"formula": "CsCd(SCN)3", "space_group": "P2_1/c", "property": "effective masses", "method": {"name": "r²SCAN without spin–orbit coupling or phonons, as the bare bands' conductivity masses, averaged over each edge's carriers at 300 K", "program": "The DFT code and BoltzTraP2 26.3.1", "known_error": "We have no test on bands as narrow as its holes', whose masses depend strongly on the functional, and whose real carriers often hop as small polarons, while in our tests the electrons' masses of 12 semiconductors were 8% off HSE06's."}, "notes": ["A carrier's mass is the harmonic mean over directions.", "The distance to the next band is the least at one k-point, among the states within 0.1 eV of the edge.", "Spin–orbit coupling splits a degenerate valence top, and can make the holes' density-of-states mass lighter.", "Coordinates of k are in the reciprocal axes of the conventional cell.", "The remaining notes are on the crystal's structure and ground state.", "The gap in r²SCAN is typically 20 to 30% too narrow, by our tests."], "values": {"electron_mass_mₑ": 1.9, "electron_masses_by_direction_mₑ": {"at 5° from a": 1.1, "along b": 2.9, "at 5° from the normal to the ab plane": 3.3}, "electron_density_of_states_mass_mₑ": 1.9, "effective_density_of_conduction_states_at_300_K_per_cm3": 6.6e+19, "conduction_bottom_at": "Γ", "distance_to_the_next_conduction_band_eV": 0.0, "hole_mass_mₑ": 9.3, "hole_masses_by_direction_mₑ": {"at 2° from a": 6.5, "along b": 9.7, "at 2° from the normal to the ab plane": 16}, "hole_density_of_states_mass_mₑ": 13, "effective_density_of_valence_states_at_300_K_per_cm3": 1.1e+21, "valence_top_at": "zone-boundary point k = (0.5, 0.5, −0.5)", "distance_to_the_next_valence_band_eV": 0.0}, "structure": {"cell": {"a": 10.97, "b": 7.188, "c": 16.677, "beta": 131.17}, "sites": [["Cs", "4e", 0.1765, 0.0223, 0.6916], ["Cd", "2a", 0, 0, 0], ["Cd", "2d", 0.5, 0, 0.5], ["C", "4e", 0.1479, 0.5398, 0.7487], ["C", "4e", 0.2471, 0.221, 0.0015], ["C", "4e", 0.3225, 0.7201, 0.0908], ["N", "4e", 0.1174, 0.0334, 0.1745], ["N", "4e", 0.15, 0.2466, 0.5092], ["N", "4e", 0.1943, 0.7142, 0.546], ["S", "4e", 0.1905, 0.644, 0.8514], ["S", "4e", 0.3796, 0.1656, 0.9903], ["S", "4e", 0.5, 0.1225, 0.3415]], "relaxed_in": "r²SCAN", "starting_structure": "a measured one from the Crystallography Open Database"}, "ground_state": {"method": "r²SCAN", "program": "dft", "energy_above_hull_meV_per_atom": 199, "magnetic_order": "none"}, "notes_on_the_results": {"notes": ["The valence band comes within 0.02 eV of its top at Γ too.", "Two bands meet at the valence top, to within 5 meV."]}, "run_times": {"this_property": ["r²SCAN single point with band energies, 6 runs (44 atoms, 12 k-points): from 7 s (bands at 1 k-point) to 3.5 min (bands at 320 k-points) on 16 vCPUs, summing to 8.2 min.", "BoltzTraP2, band interpolation and Boltzmann transport (44 atoms, 14 bands, 322 irreducible k-points): 4 s on 4 vCPUs (AMD EPYC).", "Together these used 2.2 vCPU-hours."]}}